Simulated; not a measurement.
{"formula": "SrMg2S3", "space_group": "P-3m1", "property": "point defect", "of": {"defect": "Al on Mg's site"}, "method": {"name": "r²SCAN supercell at one k-point, searched from several starting structures in PBEsol, corrected for its size, and set against HSE06's band edges", "program": "VASP 6.6.1, with our DFT code for the band edges and the permittivity, and pydefect 0.10.1 for the correction"}, "notes": ["Charges from +1 to −1 were calculated, in a supercell of 54 atoms whose images lie 11.6 Å apart. There, at one mean-value k-point, away from Γ, VASP relaxed eleven defect structures with PBEsol, and then, with r²SCAN, the best at each charge that the defect held. A relaxation stops, often at its first step in the second functional, once it is predicted to gain under 4 meV more in the first or 8 meV in the second, and that gain is counted. One that runs out of steps may have up to 50 meV left. The size correction (after Kumagai and Oba) uses a static permittivity of 13.7 to 15.2 by axis.", "The remaining notes are on the crystal's structure and ground state.", "The gap in r²SCAN is typically 20 to 30% too narrow, by our tests."], "caution": "Some of these results are doubtful; see the notes after them.", "values": {"host_band_gap_eV": 3.54, "stable_charges": [1, 0], "further_charges_may_be_stable": true, "transition_levels": [{"charges": "+1/0", "above_valence_band_eV": null, "below_conduction_band_eV": null}], "formation_energy_with_fermi_level_at_valence_band_top_eV": {"+1": -1.51, "0": null, "-1": 5.25}, "formation_energy_with_fermi_level_in_mid_gap_eV": 0.25, "growth_for_these_energies": {"favours_the_defect": "most", "chemical_potentials_from_elements_at_0_K_eV": {"Al": 0.0, "Mg": -1.03}, "in_equilibrium_with": ["the phases into which the crystal would decompose, in its place", "elemental Al", "solid MgS from the Materials Project", "solid SrS from the Materials Project", "solid SrAl₂S₄ from the Materials Project"]}, "unpaired_electrons": {"+1": 0, "0": 1}}, "structure": {"cell": {"a": 3.875, "c": 9.542}, "sites": [["Sr", "1a", 0, 0, 0], ["Mg", "2d", "1/3", "2/3", 0.3461], ["S", "1b", 0, 0, 0.5], ["S", "2d", "1/3", "2/3", 0.8029]], "relaxed_in": "r²SCAN", "starting_structure": "a calculated one from the Open Quantum Materials Database"}, "ground_state": {"method": "r²SCAN", "program": "our DFT code", "energy_above_hull_meV_per_atom": 76, "magnetic_order": "none"}, "notes_on_the_results": {"notes": ["Aligned by the mean electrostatic potential, HSE06's valence-band top lies 0.43 eV below r²SCAN's, and its conduction-band bottom 0.12 eV above r²SCAN's, whose gap is 2.99 eV with the supercell's settings. Unless it is said below, a deep level stays put while those edges move, so its depth changes by that edge's shift.", "It isn't known whether the defect can turn negative.", "At a charge of +1, it has 6 S at 2.48 to 2.54 Å, where Mg had 6 S at 2.65 to 2.68 Å. At a charge of 0 the defect has the localised electron. 43% of its orbital is on one Al, with 21% in all on three S nearby. The Al's 6 bonds to S, of 2.48 to 2.54 Å, lengthen by between 0.04 and 0.24 Å.", "These energies put the crystal 76 meV per atom above its competing phases of other formulas, so it is taken as level with them, which narrows the chemical potentials' range or fixes them.", "The following capture's numbers are only for information, and aren't settled, since the energy of one of its two charges isn't. At a charge of 0 the defect can capture a hole from the valence-band top, which frees 2.97 eV. The atoms then move, by 2.4 amu^½ Å in mass-weighted distance, and give 0.79 eV to phonons, so the emission peaks at 2.18 eV. Of that relaxation, 0.26 eV is the correction for the cell's size, mostly for the ions' polarisation beyond it. The motion and its forces are only those within the cell. By the forces that set off that motion, the phonons' mean energy is 32 meV, and so the Huang–Rhys factor is 25. That makes the band 0.37 eV wide at half its height in the cold, and 0.50 eV at 300 K. The two states' parabolas cross 1.5 eV up, which is the classical barrier to capture without light. Any error in HSE06's gap passes into these energies.", "At a charge of 0 the electron is loosely trapped. In our tests such ones came out up to 1.1 eV deeper than in HSE06, so that charge's energy and levels aren't settled.", "These numbers aren't settled, and are only for information. With the Fermi level at the valence-band top, the formation energy came out at 1.46 eV at a charge of 0. A localised carrier's energy is from an orbital of the distorted cell without it, and moves with its band edge from r²SCAN to HSE06. Counted from the valence-band top, the runs put the level (+1/0) at 2.97 eV.", "With the Fermi level less than 1.51 eV above the valence-band top its energy is below zero, so it would form until it had pushed the Fermi level back. No growth is in equilibrium with so unstable a crystal. Its own atoms' chemical potentials are on average 0.08 eV higher than those that are used, and one element's may be many times that, which would shift the formation energies, but not the levels.", "Only the nearest neighbours are listed, so longer bonds may be left out. HSE06 often makes so wide a gap too narrow, by a few tenths of an eV or, in the widest, by over 2 eV, so levels may lie further from one edge or both than is given, and one just inside the true gap may be missed. The edges' error also passes into the formation energies of charged states, and of those with a shallow or localised carrier."], "on_the_method": {"known_error": "Twenty donors' levels were 0.15 eV from measured ones on average, but the seven deeper than 0.1 eV were 0.4 off and the worst 1.4; formation energies were 0.5 eV off for Schottky and Frenkel pairs, nearly all in halides, and a like calculation of neutral oxygen vacancies was 0.8 eV off."}}, "run_times": {"this_property": ["Our DFT code, r²SCAN single point (6 atoms, 72 k-points): 7 s on 4 vCPUs (Intel Xeon).", "Our DFT code, HSE06 single point with band energies (6 atoms, 50 k-points, bands at 2 k-points): 9 s on 16 vCPUs (AMD EPYC).", "Our DFT code, r²SCAN single point with band energies (6 atoms, 144 k-points, bands at 4 k-points): 8 s on 4 vCPUs (Intel Xeon).", "Our DFT code, r²SCAN DFPT Γ-point phonons, permittivity and Born charges with their ground state (6 atoms, 72 k-points, further k-points of its own for the field's response): 21 s on 4 vCPUs (Intel Xeon).", "pydefect, finite-size charge corrections, 13 runs: 2 to 3 s each on 4 vCPUs (AMD EPYC), summing to 37 s.", "Its runs, timed or not, include those on the perfect crystal, and any on an element, but not those behind its hull of competing phases."]}}